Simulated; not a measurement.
{"formula": "NbIrSi", "space_group": "Pnma", "property": "plasma frequency and Fermi velocity", "method": {"name": "r²SCAN", "program": "The DFT code and BoltzTraP2 26.3.1", "known_error": "In our tests on 28 metals, its plasma frequencies missed the measured ones by 13% in the median and were mostly too high, most of all in the magnets Fe and FeSn, at 1.7 and 2.6 times the measured."}, "notes": ["BoltzTraP2 interpolated the bands from 495 irreducible k-points. The sums over the Fermi surface are at 300 K, without spin–orbit coupling. The plasma frequency is Drude's, unscreened. All electrons are taken to have one mean free path λ, which isn't calculated. Correlations that make electrons heavier are left out."], "values": {"plasma_frequency_eV": 1.85, "rms_fermi_velocity_1e5_m_per_s": 3.22, "resistivity_times_mean_free_path_1e-16_ohm_m2": 47.7, "lowest_plasma_frequency_eV": 1.62, "highest_plasma_frequency_eV": 2.1, "resistivity_times_mean_free_path_along_best_axis_1e-16_ohm_m2": 37.7, "resistivity_times_mean_free_path_along_worst_axis_1e-16_ohm_m2": 59.9}, "structure": {"cell": {"a": 6.436, "b": 3.788, "c": 7.282}, "sites": [["Nb", "4c", 0.0237, 0.25, 0.1719], ["Ir", "4c", 0.1453, 0.25, 0.564], ["Si", "4c", 0.2703, 0.25, 0.8757]], "relaxed_in": "r²SCAN", "starting_structure": "a measured one from the Crystallography Open Database"}, "ground_state": {"method": "r²SCAN", "program": "dft", "energy_above_hull_meV_per_atom": 0, "magnetic_order": "none"}, "notes_on_the_results": {"notes": ["The plasma frequency is 2.10 eV along b, 1.79 along a and 1.62 along c, with a root mean square of 1.85.", "The resistivity times λ is 37.7 × 10⁻¹⁶ Ω m² along b, 50.8 along a and 59.9 along c, with a harmonic mean of 47.7."]}, "run_times": {"this_property": ["r²SCAN single point with band energies, 5 runs (12 atoms, 270 k-points): from 7 s (bands at 84 k-points) to 23 s (bands at 495 k-points) on 16 vCPUs (AMD EPYC), summing to 76 s.", "BoltzTraP2, band interpolation and Boltzmann transport, 3 runs (12 atoms): from 3 s (5 bands, 84 irreducible k-points) to 4 s (6 bands, 495 irreducible k-points) on 4 vCPUs (AMD EPYC), summing to 11 s.", "Together these used 21 vCPU-minutes."]}}